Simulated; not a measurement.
{"formula": "Hf2Ni2Al", "space_group": "Cmmm", "property": "Bader charges", "method": {"name": "r²SCAN, with Bader's analysis of the density", "program": "our DFT code", "known_error": "In our tests on over 100 crystals, our DFT code's and VASP's mean charges of an element differed by 0.01 e in the median, and by about 0.3 e at most, in perchlorates, where our DFT code's match a calculation with all the electrons."}, "notes": ["A Bader charge is not an oxidation state: in a salt it's usually smaller, and in an alloy it also counts how the atoms share the space.", "Our own script averages the atoms' charges, and gives any maximum of the density on a bond between two like atoms of a non-metal or metalloid to those atoms.", "Electrons between the atoms, as in an electride, count as an atom's unless the density has a maximum there.", "The values leave out spin–orbit coupling."], "caution": "The crystal's structure or ground state is in some doubt; see the notes after the results.", "structure": {"cell": {"a": 3.892, "b": 12.82, "c": 3.225}, "sites": [["Hf", "4i", 0, 0.1374, 0], ["Ni", "4j", 0, 0.3089, 0.5], ["Al", "2c", 0.5, 0, 0.5]], "relaxed_in": "r²SCAN", "starting_structure": "a calculated one from the Alexandria database"}, "values": {"mean_charges_e": {"Hf": 1.42, "Ni": -1.65, "Al": 0.46}, "mean_basin_volumes_Å3": {"Hf": 14.9, "Ni": 17.6, "Al": 15.4}}, "ground_state": {"method": "r²SCAN", "program": "our DFT code", "energy_above_hull_meV_per_atom": 76, "magnetic_order": "none"}, "notes_on_the_results": {"notes": ["The remaining notes are on the crystal's structure and ground state.", "Another structure of this formula, one built by analogy with a form of Hf₂Ni₂In, in space group P4/mbm, lies 59 meV per atom below the crystal."]}, "run_times": {"this_property": ["Our DFT code, r²SCAN single point with Bader charges (5 atoms, 1,188 k-points): 39 s on 4 vCPUs (Intel Xeon)."]}}